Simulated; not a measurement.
{"material": "amorphous Nb₂Si₂O₉ on 4H-SiC", "family": "amorphous insulators on GaN and silicon carbide", "design": {"channel": "4H-SiC", "host": "Nb", "guest": "Si", "share": 0.5, "nitrogen": 0}, "what": "one periodic stack of amorphous Nb₂Si₂O₉ and 4H-SiC(0001), with two interfaces", "formula": "Nb16C120H24O84Si136", "method": "Quenched from the melt with the learned potential PET-MAD, and partly relaxed in r²SCAN with the channel's inner planes held. The barriers use this stack's line-up, HSE06 edges for the channel, and dielectric-dependent PBE0 edges for the vibrating glass. The channel is two mirrored halves, whose backs are capped with hydrogen and face each other across a gap.", "check_against_measurements": {"summary": "Barriers for holes were compared with 18 photoemission values from three groups, mostly of simple oxides on GaN. A change of insulator within one group's values was 0.63 eV off, against 1.03 eV for predicting no change, but among the metal oxides alone it was hardly better than predicting no change. Barriers for electrons failed the same check (1.6 eV off, no better than no change), and oxynitrides, the interface's own dipole and the other properties are unchecked.", "properties": {"barrier for holes": {"bar": "missed, with an error in a change of 0.63 eV, where 0.5 was allowed and predicting no change gives 1.03", "least_change_taken_as_resolved": "0.65 eV"}}, "failed": {"barrier for electrons": "an error in a change of 1.63 eV, against a bar of 0.50 and 1.60 for predicting no change"}}, "known_limit": "Against 12 measured cases on GaN and SiC, ten of this method's conduction edges were within about 0.8 eV, as often high as low. MgO's was about 3 eV too low, and that of an oxide of Al and Ti 1.5 eV too high. So a change in the barrier for electrons between insulators was no better than predicting none.", "caveats": ["By our own rule, a cell is partly crystallised if its cations' strongest Bragg peak is over half a perfect crystal's. Glassy ones have 0.15 to 0.4 of it, and some lie between.", "The hybrid's gaps of these glasses can miss those of real films by about 2 eV either way. Silica's is 9.9 eV against a measured 8.9 (Afanas'ev and Stesmans, 2000), and MgO's barriers on GaN are 2.3 eV for holes and 0.1 for electrons, against a measured 1.2 and 2.8 (Supardan and colleagues, 2019)."], "against_photoemission": "This very pair wasn't compared. In the check's SiO₂ on 4H-SiC, the insulator's conduction edge over the channel's valence edge is 0.13 eV above one group's measured value, and the barrier for holes is 0.88 eV above one group's measured value. This design may miss by another amount.", "quench_ps": 13.8, "partly_crystallised": false, "strongest_bragg_peak_of_the_cations": 0.402, "barriers_ev": {"electrons": 0.712, "holes": 2.845}, "r2scan_gap_at_one_k_point_ev": 1.645, "largest_force_left_ev_angstrom": 0.115, "structure_from_learned_potential": {"lattice_angstrom": [[9.228, 5.328, 0.0], [-9.228, 5.328, 0.0], [0.0, 0.0, 48.94]], "sites_fractional": [["Si", 0.9995, 0.4995, 0.5577], ["Si", 0.1642, 0.8385, 0.5611], ["Si", 0.999, 0.0039, 0.5582], ["Si", 0.1662, 0.3364, 0.5607], ["Si", 0.3328, 0.6646, 0.5621], ["Si", 0.3302, 0.1682, 0.5602], ["Si", 0.4918, 0.5002, 0.5617], ["Si", 0.6646, 0.8354, 0.5594], ["Si", 0.4997, 0.0027, 0.5595], ["Si", 0.6711, 0.3481, 0.5627], ["Si", 0.8337, 0.6727, 0.559], ["Si", 0.8313, 0.1684, 0.5591], ["C", 0.1677, 0.6711, 0.5488], ["C", 0.3326, 0.0018, 0.5475], ["C", 0.1667, 0.1706, 0.5465], ["C", 0.331, 0.5015, 0.5468], ["C", 0.497, 0.8337, 0.5472], ["C", 0.4998, 0.3364, 0.5492], ["C", 0.6624, 0.6666, 0.548], ["C", 0.8314, 0.0015, 0.5464], ["C", 0.6661, 0.1753, 0.548], ["C", 0.8341, 0.505, 0.5468], ["C", 0.9997, 0.8364, 0.5463], ["C", 0.9986, 0.3322, 0.5465], ["Si", 0.1676, 0.6682, 0.5091], ["Si", 0.3331, 0.0001, 0.5088], ["Si", 0.167, 0.1679, 0.5084], ["Si", 0.3332, 0.5004, 0.5088], ["Si", 0.4989, 0.8326, 0.5087], ["Si", 0.5, 0.3338, 0.5094], ["Si", 0.6652, 0.6664, 0.5089], ["Si", 0.833, 0.0002, 0.5082], ["Si", 0.6664, 0.1691, 0.509], ["Si", 0.8328, 0.5002, 0.5084], ["Si", 0.0002, 0.8336, 0.5082], ["Si", 0.9999, 0.3325, 0.5082], ["C", 0.1667, 0.5, 0.4958], ["C", 0.3333, 0.8333, 0.4958], ["C", 0.1667, 1.0, 0.4958], ["C", 0.3333, 0.3333, 0.4958], ["C", 0.5, 0.6667, 0.4958], ["C", 0.5, 0.1667, 0.4958], ["C", 0.6667, 0.5, 0.4958], ["C", 0.8333, 0.8333, 0.4958], ["C", 0.6667, 1.0, 0.4958], ["C", 0.8333, 0.3333, 0.4958], ["C", 0.0, 0.6667, 0.4958], ["C", 0.0, 0.1667, 0.4958], ["Si", 0.1667, 0.5, 0.4571], ["Si", 0.3333, 0.8333, 0.4571], ["Si", 0.1667, 1.0, 0.4571], ["Si", 0.3333, 0.3333, 0.4571], ["Si", 0.5, 0.6667, 0.4571], ["Si", 0.5, 0.1667, 0.4571], ["Si", 0.6667, 0.5, 0.4571], ["Si", 0.8333, 0.8333, 0.4571], ["Si", 0.6667, 1.0, 0.4571], ["Si", 0.8333, 0.3333, 0.4571], ["Si", 0.0, 0.6667, 0.4571], ["Si", 0.0, 0.1667, 0.4571], ["C", 0.1667, 0.6667, 0.4442], ["C", 0.3333, 0.0, 0.4442], ["C", 0.1667, 0.1667, 0.4442], ["C", 0.3333, 0.5, 0.4442], ["C", 0.5, 0.8333, 0.4442], ["C", 0.5, 0.3333, 0.4442], ["C", 0.6667, 0.6667, 0.4442], ["C", 0.8333, 0.0, 0.4442], ["C", 0.6667, 0.1667, 0.4442], ["C", 0.8333, 0.5, 0.4442], ["C", 0.0, 0.8333, 0.4442], ["C", 0.0, 0.3333, 0.4442], ["Si", 0.1667, 0.6667, 0.4056], ["Si", 0.3333, 0.0, 0.4056], ["Si", 0.1667, 0.1667, 0.4056], ["Si", 0.3333, 0.5, 0.4056], ["Si", 0.5, 0.8333, 0.4056], ["Si", 0.5, 0.3333, 0.4056], ["Si", 0.6667, 0.6667, 0.4056], ["Si", 0.8333, 0.0, 0.4056], ["Si", 0.6667, 0.1667, 0.4056], ["Si", 0.8333, 0.5, 0.4056], ["Si", 0.0, 0.8333, 0.4056], ["Si", 0.0, 0.3333, 0.4056], ["C", 1.0, 0.5, 0.3929], ["C", 0.1667, 0.8333, 0.3929], ["C", 0.0, 0.0, 0.3929], ["C", 0.1667, 0.3333, 0.3929], ["C", 0.3333, 0.6667, 0.3929], ["C", 0.3333, 0.1667, 0.3929], ["C", 0.5, 0.5, 0.3929], ["C", 0.6667, 0.8333, 0.3929], ["C", 0.5, 1.0, 0.3929], ["C", 0.6667, 0.3333, 0.3929], ["C", 0.8333, 0.6667, 0.3929], ["C", 0.8333, 0.1667, 0.3929], ["Si", 1.0, 0.5, 0.3542], ["Si", 0.1667, 0.8333, 0.3542], ["Si", 0.0, 0.0, 0.3542], ["Si", 0.1667, 0.3333, 0.3542], ["Si", 0.3333, 0.6667, 0.3542], ["Si", 0.3333, 0.1667, 0.3542], ["Si", 0.5, 0.5, 0.3542], ["Si", 0.6667, 0.8333, 0.3542], ["Si", 0.5, 1.0, 0.3542], ["Si", 0.6667, 0.3333, 0.3542], ["Si", 0.8333, 0.6667, 0.3542], ["Si", 0.8333, 0.1667, 0.3542], ["C", 0.1667, 0.6667, 0.3413], ["C", 0.3333, 0.0, 0.3413], ["C", 0.1667, 0.1667, 0.3413], ["C", 0.3333, 0.5, 0.3413], ["C", 0.5, 0.8333, 0.3413], ["C", 0.5, 0.3333, 0.3413], ["C", 0.6667, 0.6667, 0.3413], ["C", 0.8333, 0.0, 0.3413], ["C", 0.6667, 0.1667, 0.3413], ["C", 0.8333, 0.5, 0.3413], ["C", 0.0, 0.8333, 0.3413], ["C", 0.0, 0.3333, 0.3413], ["H", 0.1667, 0.6667, 0.3194], ["H", 0.3333, 0.0, 0.3194], ["H", 0.1667, 0.1667, 0.3194], ["H", 0.3333, 0.5, 0.3194], ["H", 0.5, 0.8333, 0.3194], ["H", 0.5, 0.3333, 0.3194], ["H", 0.6667, 0.6667, 0.3194], ["H", 0.8333, 0.0, 0.3194], ["H", 0.6667, 0.1667, 0.3194], ["H", 0.8333, 0.5, 0.3194], ["H", 0.0, 0.8333, 0.3194], ["H", 0.0, 0.3333, 0.3194], ["Si", 0.0025, 0.505, 0.9994], ["Si", 0.1694, 0.8341, 0.9997], ["Si", 0.0012, 0.0045, 0.9998], ["Si", 0.1666, 0.3346, 0.0004], ["Si", 0.3341, 0.6705, 0.0014], ["Si", 0.339, 0.1725, 0.9999], ["Si", 0.5005, 0.5021, 0.0017], ["Si", 0.6677, 0.838, 0.0008], ["Si", 0.5026, 0.0005, 0.0002], ["Si", 0.6677, 0.3387, 0.0004], ["Si", 0.8342, 0.6662, 0.9991], ["Si", 0.8366, 0.1704, 0.001], ["C", 0.1671, 0.6686, 0.0136], ["C", 0.3357, 0.0031, 0.0119], ["C", 0.17, 0.1687, 0.0127], ["C", 0.3329, 0.5017, 0.0127], ["C", 0.5012, 0.8355, 0.0139], ["C", 0.5023, 0.3359, 0.0142], ["C", 0.6693, 0.6702, 0.0123], ["C", 0.8352, 0.0027, 0.0135], ["C", 0.6683, 0.1704, 0.0119], ["C", 0.8349, 0.5018, 0.0127], ["C", 0.0008, 0.8356, 0.0112], ["C", 0.002, 0.3379, 0.0131], ["Si", 0.1664, 0.6668, 0.0517], ["Si", 0.3336, 0.0004, 0.0511], ["Si", 0.1673, 0.1669, 0.0513], ["Si", 0.3327, 0.4999, 0.0516], ["Si", 0.5001, 0.8338, 0.0519], ["Si", 0.5003, 0.3335, 0.052], ["Si", 0.6675, 0.6674, 0.0513], ["Si", 0.8338, 0.0004, 0.0517], ["Si", 0.6669, 0.1674, 0.0513], ["Si", 0.8336, 0.5002, 0.0514], ["Si", 1.0, 0.8337, 0.0508], ["Si", 0.0005, 0.3345, 0.0515], ["C", 0.1667, 0.5, 0.0642], ["C", 0.3333, 0.8333, 0.0642], ["C", 0.1667, 1.0, 0.0642], ["C", 0.3333, 0.3333, 0.0642], ["C", 0.5, 0.6667, 0.0642], ["C", 0.5, 0.1667, 0.0642], ["C", 0.6667, 0.5, 0.0642], ["C", 0.8333, 0.8333, 0.0642], ["C", 0.6667, 1.0, 0.0642], ["C", 0.8333, 0.3333, 0.0642], ["C", 0.0, 0.6667, 0.0642], ["C", 0.0, 0.1667, 0.0642], ["Si", 0.1667, 0.5, 0.1029], ["Si", 0.3333, 0.8333, 0.1029], ["Si", 0.1667, 1.0, 0.1029], ["Si", 0.3333, 0.3333, 0.1029], ["Si", 0.5, 0.6667, 0.1029], ["Si", 0.5, 0.1667, 0.1029], ["Si", 0.6667, 0.5, 0.1029], ["Si", 0.8333, 0.8333, 0.1029], ["Si", 0.6667, 1.0, 0.1029], ["Si", 0.8333, 0.3333, 0.1029], ["Si", 0.0, 0.6667, 0.1029], ["Si", 0.0, 0.1667, 0.1029], ["C", 0.1667, 0.6667, 0.1158], ["C", 0.3333, 0.0, 0.1158], ["C", 0.1667, 0.1667, 0.1158], ["C", 0.3333, 0.5, 0.1158], ["C", 0.5, 0.8333, 0.1158], ["C", 0.5, 0.3333, 0.1158], ["C", 0.6667, 0.6667, 0.1158], ["C", 0.8333, 0.0, 0.1158], ["C", 0.6667, 0.1667, 0.1158], ["C", 0.8333, 0.5, 0.1158], ["C", 0.0, 0.8333, 0.1158], ["C", 0.0, 0.3333, 0.1158], ["Si", 0.1667, 0.6667, 0.1544], ["Si", 0.3333, 0.0, 0.1544], ["Si", 0.1667, 0.1667, 0.1544], ["Si", 0.3333, 0.5, 0.1544], ["Si", 0.5, 0.8333, 0.1544], ["Si", 0.5, 0.3333, 0.1544], ["Si", 0.6667, 0.6667, 0.1544], ["Si", 0.8333, 0.0, 0.1544], ["Si", 0.6667, 0.1667, 0.1544], ["Si", 0.8333, 0.5, 0.1544], ["Si", 0.0, 0.8333, 0.1544], ["Si", 0.0, 0.3333, 0.1544], ["C", 1.0, 0.5, 0.1671], ["C", 0.1667, 0.8333, 0.1671], ["C", 0.0, 0.0, 0.1671], ["C", 0.1667, 0.3333, 0.1671], ["C", 0.3333, 0.6667, 0.1671], ["C", 0.3333, 0.1667, 0.1671], ["C", 0.5, 0.5, 0.1671], ["C", 0.6667, 0.8333, 0.1671], ["C", 0.5, 1.0, 0.1671], ["C", 0.6667, 0.3333, 0.1671], ["C", 0.8333, 0.6667, 0.1671], ["C", 0.8333, 0.1667, 0.1671], ["Si", 1.0, 0.5, 0.2058], ["Si", 0.1667, 0.8333, 0.2058], ["Si", 0.0, 0.0, 0.2058], ["Si", 0.1667, 0.3333, 0.2058], ["Si", 0.3333, 0.6667, 0.2058], ["Si", 0.3333, 0.1667, 0.2058], ["Si", 0.5, 0.5, 0.2058], ["Si", 0.6667, 0.8333, 0.2058], ["Si", 0.5, 1.0, 0.2058], ["Si", 0.6667, 0.3333, 0.2058], ["Si", 0.8333, 0.6667, 0.2058], ["Si", 0.8333, 0.1667, 0.2058], ["C", 0.1667, 0.6667, 0.2187], ["C", 0.3333, 0.0, 0.2187], ["C", 0.1667, 0.1667, 0.2187], ["C", 0.3333, 0.5, 0.2187], ["C", 0.5, 0.8333, 0.2187], ["C", 0.5, 0.3333, 0.2187], ["C", 0.6667, 0.6667, 0.2187], ["C", 0.8333, 0.0, 0.2187], ["C", 0.6667, 0.1667, 0.2187], ["C", 0.8333, 0.5, 0.2187], ["C", 0.0, 0.8333, 0.2187], ["C", 0.0, 0.3333, 0.2187], ["H", 0.1667, 0.6667, 0.2405], ["H", 0.3333, 0.0, 0.2405], ["H", 0.1667, 0.1667, 0.2405], ["H", 0.3333, 0.5, 0.2405], ["H", 0.5, 0.8333, 0.2405], ["H", 0.5, 0.3333, 0.2405], ["H", 0.6667, 0.6667, 0.2405], ["H", 0.8333, 0.0, 0.2405], ["H", 0.6667, 0.1667, 0.2405], ["H", 0.8333, 0.5, 0.2405], ["H", 0.0, 0.8333, 0.2405], ["H", 0.0, 0.3333, 0.2405], ["O", 0.5913, 0.6001, 0.8355], ["Si", 0.1541, 0.0104, 0.6054], ["Si", 0.5036, 0.4849, 0.8118], ["O", 0.577, 0.8113, 0.7821], ["Si", 0.7693, 0.5487, 0.6147], ["O", 0.5198, 0.0014, 0.5929], ["O", 0.7195, 0.0993, 0.6844], ["O", 0.2672, 0.6447, 0.8671], ["O", 0.8002, 0.2314, 0.7506], ["O", 0.033, 0.8945, 0.7753], ["O", 0.012, 0.0049, 0.5914], ["Si", 0.1052, 0.1542, 0.6523], ["O", 0.0651, 0.4248, 0.826], ["O", 0.6692, 0.3913, 0.7664], ["O", 0.8319, 0.6771, 0.5923], ["Nb", 0.9359, 0.2339, 0.8382], ["Nb", 0.522, 0.9373, 0.8106], ["O", 0.6931, 0.3944, 0.5965], ["O", 0.3339, 0.8001, 0.8066], ["O", 0.3667, 0.8311, 0.9234], ["O", 0.6109, 0.8665, 0.836], ["O", 0.0278, 0.6601, 0.9213], ["O", 0.6547, 0.3541, 0.9661], ["O", 0.3677, 0.199, 0.9663], ["O", 0.1656, 0.5209, 0.6406], ["Nb", 0.1838, 0.8676, 0.7877], ["O", 0.9927, 0.4763, 0.5905], ["O", 0.3344, 0.6813, 0.9681], ["O", 0.0447, 0.3369, 0.7737], ["O", 0.9145, 0.5765, 0.6325], ["O", 0.5264, 0.3921, 0.9227], ["O", 0.9035, 0.0433, 0.764], ["O", 0.5935, 0.8067, 0.6838], ["Si", 0.6619, 0.951, 0.7023], ["O", 0.1923, 0.5295, 0.9219], ["O", 0.0711, 0.6316, 0.7849], ["O", 0.4963, 0.4849, 0.9686], ["O", 0.5363, 0.1596, 0.7341], ["O", 0.1587, 0.8655, 0.5945], ["O", 0.6675, 0.007, 0.6363], ["Nb", 0.2215, 0.4916, 0.886], ["O", 0.7776, 0.1635, 0.865], ["O", 0.6666, 0.8577, 0.5928], ["Nb", 0.8436, 0.213, 0.9017], ["Nb", 0.6566, 0.6773, 0.6691], ["O", 0.8579, 0.8357, 0.6746], ["O", 0.1447, 0.3134, 0.9669], ["O", 0.046, 0.9072, 0.8814], ["Si", 0.4783, 0.9988, 0.7471], ["O", 0.3133, 0.0671, 0.7955], ["O", 0.8326, 0.6493, 0.9656], ["O", 0.4712, 0.4925, 0.595], ["Si", 0.8876, 0.1841, 0.7716], ["O", 0.3335, 0.6452, 0.5952], ["O", 0.9443, 0.1357, 0.647], ["Nb", 0.8469, 0.5418, 0.9351], ["O", 0.5304, 0.6941, 0.9265], ["O", 0.2697, 0.1085, 0.8466], ["O", 0.5606, 0.0364, 0.7769], ["O", 0.9992, 0.0294, 0.9664], ["Nb", 0.4691, 0.6324, 0.7688], ["O", 0.8306, 0.1622, 0.804], ["Nb", 0.3282, 0.4922, 0.6212], ["Si", 0.9301, 0.9109, 0.753], ["O", 0.8094, 0.1469, 0.5925], ["O", 0.9806, 0.1801, 0.9222], ["O", 0.0836, 0.1056, 0.6843], ["O", 0.685, 0.5744, 0.639], ["O", 0.8176, 0.3555, 0.9167], ["O", 0.1702, 0.3466, 0.5936], ["O", 0.2847, 0.6042, 0.7612], ["Si", 0.9465, 0.9628, 0.6973], ["O", 0.5951, 0.555, 0.7838], ["O", 0.5475, 0.9259, 0.7267], ["O", 0.0173, 0.9359, 0.7245], ["O", 0.662, 0.8517, 0.9677], ["O", 0.7931, 0.7424, 0.7499], ["O", 0.5037, 0.0873, 0.8298], ["Si", 0.6935, 0.2959, 0.7428], ["O", 0.8514, 0.8496, 0.8371], ["O", 0.1351, 0.0333, 0.6372], ["O", 0.6831, 0.032, 0.917], ["O", 0.3046, 0.1472, 0.5934], ["Nb", 0.1495, 0.5197, 0.7906], ["O", 0.0058, 0.5209, 0.966], ["Si", 0.5022, 0.3499, 0.9539], ["O", 0.1777, 0.8223, 0.9667], ["Nb", 0.5709, 0.5874, 0.9035], ["O", 0.1127, 0.8409, 0.8241], ["O", 0.2359, 0.313, 0.6443], ["O", 0.0311, 0.1379, 0.8415], ["Nb", 0.0616, 0.9566, 0.8471], ["O", 0.3914, 0.4706, 0.8856], ["Nb", 0.5525, 0.8849, 0.94], ["Si", 0.999, 0.1734, 0.9545], ["O", 0.5152, 0.9934, 0.9669], ["O", 0.0246, 0.3364, 0.8777], ["Nb", 0.9859, 0.4523, 0.6277], ["O", 0.362, 0.5053, 0.8022], ["O", 0.7469, 0.4295, 0.7208], ["O", 0.4742, 0.3275, 0.8198], ["O", 0.3078, 0.8993, 0.7541], ["Nb", 0.6755, 0.5422, 0.7417], ["Si", 0.3926, 0.1511, 0.8239], ["Si", 0.6845, 0.7698, 0.8451], ["O", 0.8182, 0.9782, 0.7132], ["Nb", 0.1991, 0.6931, 0.9413], ["O", 0.4987, 0.5429, 0.7373], ["Si", 0.7947, 0.1338, 0.6545], ["Si", 0.6637, 0.0003, 0.604], ["O", 0.6544, 0.5802, 0.6986], ["O", 0.8327, 0.296, 0.6466], ["O", 0.7666, 0.6078, 0.9102], ["O", 0.6604, 0.7408, 0.8782], ["O", 0.464, 0.5961, 0.6476], ["O", 0.8561, 0.1732, 0.9677]]}, "structure_after_r2scan": {"lattice_angstrom": [[9.228, 5.328, 0.0], [-9.228, 5.328, 0.0], [0.0, 0.0, 48.94]], "sites_fractional": [["Si", 0.9992, 0.4977, 0.5575], ["Si", 0.165, 0.8358, 0.5605], ["Si", 0.9997, 0.0013, 0.5582], ["Si", 0.1652, 0.3337, 0.5603], ["Si", 0.3333, 0.6619, 0.5619], ["Si", 0.3303, 0.1655, 0.5599], ["Si", 0.4918, 0.4966, 0.5612], ["Si", 0.6653, 0.834, 0.5594], ["Si", 0.4996, 0.0003, 0.5593], ["Si", 0.6707, 0.3433, 0.5615], ["Si", 0.8356, 0.6697, 0.5585], ["Si", 0.8313, 0.1663, 0.559], ["C", 0.168, 0.6687, 0.5487], ["C", 0.3333, 1.0, 0.5473], ["C", 0.1667, 0.1687, 0.5465], ["C", 0.331, 0.4989, 0.5467], ["C", 0.4972, 0.8314, 0.5472], ["C", 0.4995, 0.3335, 0.5487], ["C", 0.6635, 0.6649, 0.5484], ["C", 0.8324, 1.0, 0.5465], ["C", 0.6661, 0.1722, 0.5477], ["C", 0.8342, 0.5023, 0.5462], ["C", 1.0, 0.8344, 0.5461], ["C", 0.9982, 0.3304, 0.5464], ["Si", 0.1677, 0.6677, 0.5091], ["Si", 0.3333, 0.9998, 0.5087], ["Si", 0.1669, 0.1676, 0.5084], ["Si", 0.3331, 0.4998, 0.5087], ["Si", 0.4988, 0.8321, 0.5088], ["Si", 0.4998, 0.3331, 0.5092], ["Si", 0.6653, 0.6661, 0.509], ["Si", 0.8333, 0.0, 0.5082], ["Si", 0.6665, 0.1685, 0.5088], ["Si", 0.833, 0.4998, 0.5081], ["Si", 0.0002, 0.8333, 0.5081], ["Si", 0.9997, 0.332, 0.5082], ["C", 0.1667, 0.5, 0.4958], ["C", 0.3333, 0.8333, 0.4958], ["C", 0.1667, 1.0, 0.4958], ["C", 0.3333, 0.3333, 0.4958], ["C", 0.5, 0.6667, 0.4958], ["C", 0.5, 0.1667, 0.4958], ["C", 0.6667, 0.5, 0.4958], ["C", 0.8333, 0.8333, 0.4958], ["C", 0.6667, 1.0, 0.4958], ["C", 0.8333, 0.3333, 0.4958], ["C", 0.0, 0.6667, 0.4958], ["C", 0.0, 0.1667, 0.4958], ["Si", 0.1667, 0.5, 0.4571], ["Si", 0.3333, 0.8333, 0.4571], ["Si", 0.1667, 1.0, 0.4571], ["Si", 0.3333, 0.3333, 0.4571], ["Si", 0.5, 0.6667, 0.4571], ["Si", 0.5, 0.1667, 0.4571], ["Si", 0.6667, 0.5, 0.4571], ["Si", 0.8333, 0.8333, 0.4571], ["Si", 0.6667, 1.0, 0.4571], ["Si", 0.8333, 0.3333, 0.4571], ["Si", 0.0, 0.6667, 0.4571], ["Si", 0.0, 0.1667, 0.4571], ["C", 0.1667, 0.6667, 0.4442], ["C", 0.3333, 0.0, 0.4442], ["C", 0.1667, 0.1667, 0.4442], ["C", 0.3333, 0.5, 0.4442], ["C", 0.5, 0.8333, 0.4442], ["C", 0.5, 0.3333, 0.4442], ["C", 0.6667, 0.6667, 0.4442], ["C", 0.8333, 0.0, 0.4442], ["C", 0.6667, 0.1667, 0.4442], ["C", 0.8333, 0.5, 0.4442], ["C", 0.0, 0.8333, 0.4442], ["C", 0.0, 0.3333, 0.4442], ["Si", 0.1667, 0.6667, 0.4056], ["Si", 0.3333, 0.0, 0.4056], ["Si", 0.1667, 0.1667, 0.4056], ["Si", 0.3333, 0.5, 0.4056], ["Si", 0.5, 0.8333, 0.4056], ["Si", 0.5, 0.3333, 0.4056], ["Si", 0.6667, 0.6667, 0.4056], ["Si", 0.8333, 0.0, 0.4056], ["Si", 0.6667, 0.1667, 0.4056], ["Si", 0.8333, 0.5, 0.4056], ["Si", 0.0, 0.8333, 0.4056], ["Si", 0.0, 0.3333, 0.4056], ["C", 1.0, 0.5, 0.3929], ["C", 0.1667, 0.8333, 0.3929], ["C", 0.0, 0.0, 0.3929], ["C", 0.1667, 0.3333, 0.3929], ["C", 0.3333, 0.6667, 0.3929], ["C", 0.3333, 0.1667, 0.3929], ["C", 0.5, 0.5, 0.3929], ["C", 0.6667, 0.8333, 0.3929], ["C", 0.5, 1.0, 0.3929], ["C", 0.6667, 0.3333, 0.3929], ["C", 0.8333, 0.6667, 0.3929], ["C", 0.8333, 0.1667, 0.3929], ["Si", 1.0, 0.5, 0.3542], ["Si", 0.1667, 0.8333, 0.3542], ["Si", 0.0, 0.0, 0.3542], ["Si", 0.1667, 0.3333, 0.3542], ["Si", 0.3333, 0.6667, 0.3542], ["Si", 0.3333, 0.1667, 0.3542], ["Si", 0.5, 0.5, 0.3542], ["Si", 0.6667, 0.8333, 0.3542], ["Si", 0.5, 1.0, 0.3542], ["Si", 0.6667, 0.3333, 0.3542], ["Si", 0.8333, 0.6667, 0.3542], ["Si", 0.8333, 0.1667, 0.3542], ["C", 0.1667, 0.6667, 0.3413], ["C", 0.3333, 0.0, 0.3413], ["C", 0.1667, 0.1667, 0.3413], ["C", 0.3333, 0.5, 0.3413], ["C", 0.5, 0.8333, 0.3413], ["C", 0.5, 0.3333, 0.3413], ["C", 0.6667, 0.6667, 0.3413], ["C", 0.8333, 0.0, 0.3413], ["C", 0.6667, 0.1667, 0.3413], ["C", 0.8333, 0.5, 0.3413], ["C", 0.0, 0.8333, 0.3413], ["C", 0.0, 0.3333, 0.3413], ["H", 0.1667, 0.6667, 0.3194], ["H", 0.3333, 0.0, 0.3194], ["H", 0.1667, 0.1667, 0.3194], ["H", 0.3333, 0.5, 0.3194], ["H", 0.5, 0.8333, 0.3194], ["H", 0.5, 0.3333, 0.3194], ["H", 0.6667, 0.6667, 0.3194], ["H", 0.8333, 0.0, 0.3194], ["H", 0.6667, 0.1667, 0.3194], ["H", 0.8333, 0.5, 0.3194], ["H", 0.0, 0.8333, 0.3194], ["H", 0.0, 0.3333, 0.3194], ["Si", 0.0006, 0.5006, 0.9998], ["Si", 0.1678, 0.8315, 0.9996], ["Si", 1.0, 0.0013, 0.0001], ["Si", 0.1653, 0.3314, 0.0002], ["Si", 0.3333, 0.6681, 0.0008], ["Si", 0.3353, 0.1678, 0.0007], ["Si", 0.4997, 0.4995, 0.0011], ["Si", 0.6665, 0.8348, 0.0008], ["Si", 0.5009, 0.9977, 0.9998], ["Si", 0.6641, 0.3349, 0.9999], ["Si", 0.8341, 0.664, 0.9993], ["Si", 0.8355, 0.1674, 0.0008], ["C", 0.1661, 0.6659, 0.0134], ["C", 0.3343, 0.9997, 0.0121], ["C", 0.1681, 0.1662, 0.0131], ["C", 0.3323, 0.4997, 0.0123], ["C", 0.4999, 0.8329, 0.0137], ["C", 0.5004, 0.3335, 0.0141], ["C", 0.6681, 0.6673, 0.0122], ["C", 0.8335, 0.9999, 0.0135], ["C", 0.6671, 0.1681, 0.0115], ["C", 0.8325, 0.4979, 0.0127], ["C", 0.0003, 0.8336, 0.0115], ["C", 0.0009, 0.3348, 0.0132], ["Si", 0.1664, 0.6663, 0.0515], ["Si", 0.3334, 0.9996, 0.0511], ["Si", 0.1669, 0.1665, 0.0515], ["Si", 0.3326, 0.4996, 0.0513], ["Si", 0.4998, 0.8333, 0.0517], ["Si", 0.5003, 0.3333, 0.052], ["Si", 0.6672, 0.6668, 0.0512], ["Si", 0.8333, 0.9998, 0.0517], ["Si", 0.6668, 0.1672, 0.0511], ["Si", 0.8329, 0.4992, 0.0513], ["Si", 0.9999, 0.8334, 0.0509], ["Si", 0.0003, 0.3339, 0.0515], ["C", 0.1667, 0.5, 0.0642], ["C", 0.3333, 0.8333, 0.0642], ["C", 0.1667, 1.0, 0.0642], ["C", 0.3333, 0.3333, 0.0642], ["C", 0.5, 0.6667, 0.0642], ["C", 0.5, 0.1667, 0.0642], ["C", 0.6667, 0.5, 0.0642], ["C", 0.8333, 0.8333, 0.0642], ["C", 0.6667, 1.0, 0.0642], ["C", 0.8333, 0.3333, 0.0642], ["C", 0.0, 0.6667, 0.0642], ["C", 0.0, 0.1667, 0.0642], ["Si", 0.1667, 0.5, 0.1029], ["Si", 0.3333, 0.8333, 0.1029], ["Si", 0.1667, 1.0, 0.1029], ["Si", 0.3333, 0.3333, 0.1029], ["Si", 0.5, 0.6667, 0.1029], ["Si", 0.5, 0.1667, 0.1029], ["Si", 0.6667, 0.5, 0.1029], ["Si", 0.8333, 0.8333, 0.1029], ["Si", 0.6667, 1.0, 0.1029], ["Si", 0.8333, 0.3333, 0.1029], ["Si", 0.0, 0.6667, 0.1029], ["Si", 0.0, 0.1667, 0.1029], ["C", 0.1667, 0.6667, 0.1158], ["C", 0.3333, 0.0, 0.1158], ["C", 0.1667, 0.1667, 0.1158], ["C", 0.3333, 0.5, 0.1158], ["C", 0.5, 0.8333, 0.1158], ["C", 0.5, 0.3333, 0.1158], ["C", 0.6667, 0.6667, 0.1158], ["C", 0.8333, 0.0, 0.1158], ["C", 0.6667, 0.1667, 0.1158], ["C", 0.8333, 0.5, 0.1158], ["C", 0.0, 0.8333, 0.1158], ["C", 0.0, 0.3333, 0.1158], ["Si", 0.1667, 0.6667, 0.1544], ["Si", 0.3333, 0.0, 0.1544], ["Si", 0.1667, 0.1667, 0.1544], ["Si", 0.3333, 0.5, 0.1544], ["Si", 0.5, 0.8333, 0.1544], ["Si", 0.5, 0.3333, 0.1544], ["Si", 0.6667, 0.6667, 0.1544], ["Si", 0.8333, 0.0, 0.1544], ["Si", 0.6667, 0.1667, 0.1544], ["Si", 0.8333, 0.5, 0.1544], ["Si", 0.0, 0.8333, 0.1544], ["Si", 0.0, 0.3333, 0.1544], ["C", 1.0, 0.5, 0.1671], ["C", 0.1667, 0.8333, 0.1671], ["C", 0.0, 0.0, 0.1671], ["C", 0.1667, 0.3333, 0.1671], ["C", 0.3333, 0.6667, 0.1671], ["C", 0.3333, 0.1667, 0.1671], ["C", 0.5, 0.5, 0.1671], ["C", 0.6667, 0.8333, 0.1671], ["C", 0.5, 1.0, 0.1671], ["C", 0.6667, 0.3333, 0.1671], ["C", 0.8333, 0.6667, 0.1671], ["C", 0.8333, 0.1667, 0.1671], ["Si", 1.0, 0.5, 0.2058], ["Si", 0.1667, 0.8333, 0.2058], ["Si", 0.0, 0.0, 0.2058], ["Si", 0.1667, 0.3333, 0.2058], ["Si", 0.3333, 0.6667, 0.2058], ["Si", 0.3333, 0.1667, 0.2058], ["Si", 0.5, 0.5, 0.2058], ["Si", 0.6667, 0.8333, 0.2058], ["Si", 0.5, 1.0, 0.2058], ["Si", 0.6667, 0.3333, 0.2058], ["Si", 0.8333, 0.6667, 0.2058], ["Si", 0.8333, 0.1667, 0.2058], ["C", 0.1667, 0.6667, 0.2187], ["C", 0.3333, 0.0, 0.2187], ["C", 0.1667, 0.1667, 0.2187], ["C", 0.3333, 0.5, 0.2187], ["C", 0.5, 0.8333, 0.2187], ["C", 0.5, 0.3333, 0.2187], ["C", 0.6667, 0.6667, 0.2187], ["C", 0.8333, 0.0, 0.2187], ["C", 0.6667, 0.1667, 0.2187], ["C", 0.8333, 0.5, 0.2187], ["C", 0.0, 0.8333, 0.2187], ["C", 0.0, 0.3333, 0.2187], ["H", 0.1667, 0.6667, 0.2405], ["H", 0.3333, 0.0, 0.2405], ["H", 0.1667, 0.1667, 0.2405], ["H", 0.3333, 0.5, 0.2405], ["H", 0.5, 0.8333, 0.2405], ["H", 0.5, 0.3333, 0.2405], ["H", 0.6667, 0.6667, 0.2405], ["H", 0.8333, 0.0, 0.2405], ["H", 0.6667, 0.1667, 0.2405], ["H", 0.8333, 0.5, 0.2405], ["H", 0.0, 0.8333, 0.2405], ["H", 0.0, 0.3333, 0.2405], ["O", 0.5723, 0.5193, 0.8425], ["Si", 0.1569, 0.0045, 0.6051], ["Si", 0.4906, 0.407, 0.8179], ["O", 0.581, 0.7375, 0.7858], ["Si", 0.7741, 0.5375, 0.6132], ["O", 0.5202, 1.0, 0.5927], ["O", 0.7182, 0.0737, 0.6855], ["O", 0.2271, 0.6284, 0.8658], ["O", 0.806, 0.1791, 0.751], ["O", 0.0322, 0.8262, 0.7714], ["O", 0.015, 0.0011, 0.5914], ["Si", 0.1042, 0.1364, 0.6528], ["O", 0.0856, 0.3628, 0.8252], ["O", 0.727, 0.3879, 0.7608], ["O", 0.8437, 0.6695, 0.5918], ["Nb", 0.9392, 0.1814, 0.8393], ["Nb", 0.5088, 0.8582, 0.8132], ["O", 0.6925, 0.3847, 0.5953], ["O", 0.3243, 0.7194, 0.8068], ["O", 0.3625, 0.8272, 0.9223], ["O", 0.5921, 0.7857, 0.8388], ["O", 0.0222, 0.655, 0.9217], ["O", 0.6457, 0.3459, 0.965], ["O", 0.3581, 0.1881, 0.9673], ["O", 0.1678, 0.5192, 0.6394], ["Nb", 0.1725, 0.7913, 0.7869], ["O", 0.9919, 0.4746, 0.5904], ["O", 0.3343, 0.6801, 0.9673], ["O", 0.0569, 0.2794, 0.7722], ["O", 0.9059, 0.5529, 0.6334], ["O", 0.4694, 0.355, 0.9221], ["O", 0.9067, 0.987, 0.7638], ["O", 0.5965, 0.7807, 0.6841], ["Si", 0.6676, 0.9248, 0.7028], ["O", 0.1811, 0.5244, 0.9213], ["O", 0.0837, 0.5685, 0.7819], ["O", 0.4953, 0.4791, 0.968], ["O", 0.5383, 0.1187, 0.7429], ["O", 0.1615, 0.8612, 0.5939], ["O", 0.6646, 0.0012, 0.6365], ["Nb", 0.2032, 0.4847, 0.885], ["O", 0.7782, 0.1267, 0.865], ["O", 0.6674, 0.8573, 0.5927], ["Nb", 0.8419, 0.1929, 0.9015], ["Nb", 0.6547, 0.6547, 0.6668], ["O", 0.857, 0.8101, 0.6728], ["O", 0.1436, 0.309, 0.9668], ["O", 0.0129, 0.8126, 0.8794], ["Si", 0.4848, 0.9508, 0.7509], ["O", 0.3045, 0.9903, 0.7973], ["O", 0.8372, 0.6455, 0.9662], ["O", 0.4664, 0.4819, 0.5946], ["Si", 0.8964, 0.1317, 0.7716], ["O", 0.3357, 0.6389, 0.595], ["O", 0.9364, 0.1014, 0.6483], ["Nb", 0.8504, 0.5246, 0.9381], ["O", 0.5205, 0.6862, 0.9257], ["O", 0.2468, 0.0207, 0.8483], ["O", 0.5647, 0.9641, 0.7803], ["O", 0.9992, 0.0239, 0.9667], ["Nb", 0.4959, 0.5582, 0.7725], ["O", 0.846, 0.1149, 0.8041], ["Nb", 0.3245, 0.4818, 0.6202], ["Si", 0.929, 0.8554, 0.7511], ["O", 0.8091, 0.1459, 0.5927], ["O", 0.9819, 0.1672, 0.9221], ["O", 0.0874, 0.0817, 0.6846], ["O", 0.683, 0.5681, 0.6353], ["O", 0.825, 0.3406, 0.9167], ["O", 0.1649, 0.3423, 0.5935], ["O", 0.3117, 0.5338, 0.7625], ["Si", 0.9489, 0.9341, 0.6959], ["O", 0.5964, 0.4783, 0.7919], ["O", 0.5574, 0.8966, 0.7276], ["O", 0.0117, 0.887, 0.7219], ["O", 0.6594, 0.8443, 0.9675], ["O", 0.7842, 0.6926, 0.7472], ["O", 0.4857, 0.0042, 0.8327], ["Si", 0.7061, 0.2503, 0.7419], ["O", 0.832, 0.7701, 0.8343], ["O", 0.1397, 0.0215, 0.6371], ["O", 0.6809, 0.016, 0.9177], ["O", 0.3052, 0.1436, 0.5931], ["Nb", 0.1675, 0.4598, 0.7899], ["O", 0.001, 0.5105, 0.9662], ["Si", 0.4874, 0.3359, 0.9537], ["O", 0.1745, 0.818, 0.9665], ["Nb", 0.5466, 0.5571, 0.9058], ["O", 0.0912, 0.764, 0.8221], ["O", 0.2244, 0.2986, 0.6439], ["O", 0.0098, 0.0636, 0.8454], ["Nb", 0.0382, 0.8757, 0.8469], ["O", 0.3781, 0.4747, 0.884], ["Nb", 0.5457, 0.8736, 0.9405], ["Si", 0.9988, 0.167, 0.9547], ["O", 0.5116, 0.9886, 0.9665], ["O", 0.0199, 0.3099, 0.8767], ["Nb", 0.9865, 0.437, 0.6272], ["O", 0.3601, 0.4346, 0.805], ["O", 0.7306, 0.3452, 0.7138], ["O", 0.4555, 0.2452, 0.8244], ["O", 0.313, 0.8431, 0.7554], ["Nb", 0.6985, 0.4971, 0.7318], ["Si", 0.375, 0.0676, 0.8265], ["Si", 0.6732, 0.695, 0.8472], ["O", 0.8258, 0.9538, 0.7124], ["Nb", 0.1973, 0.693, 0.9406], ["O", 0.5154, 0.4593, 0.7395], ["Si", 0.7953, 0.115, 0.6558], ["Si", 0.6632, 0.9988, 0.6041], ["O", 0.6622, 0.5402, 0.6937], ["O", 0.8462, 0.281, 0.6485], ["O", 0.7257, 0.5464, 0.9166], ["O", 0.6737, 0.6953, 0.8807], ["O", 0.4617, 0.5781, 0.6476], ["O", 0.8567, 0.1689, 0.9674]]}, "definitions": "The barrier for holes is the channel's valence edge less the insulator's, and that for electrons is the insulator's conduction edge less the channel's. By our own rule, the glass's valence edge passes over one filled level for every 20 anions, which in oxides usually puts it 0.2 to 0.7 eV under the highest, and with nitrogen can put it further. Its conduction edge passes over up to as many empty levels that are spread over fewer than ten atoms.", "run_times": ["r²SCAN and HSE06 on the channel's crystal (8 atoms): 8 s on 16 vCPUs (Intel Xeon).", "melt, quench and vibrations of the glass with PET-MAD, 6 runs (104 atoms): 958 to 1,610 s each on 4 vCPUs (AMD EPYC, Intel Xeon).", "r²SCAN relaxation of the glass in the DFT code, 6 runs (104 atoms): 196 to 941 s each on 16 vCPUs (AMD EPYC, Intel Xeon).", "levels of the glass in the DFT code, once with HSE06 and twice with dielectric-dependent PBE0, 6 runs (104 atoms): 243 to 630 s each on 16 vCPUs (AMD EPYC, Intel Xeon).", "melt and quench of the insulator on the channel with PET-MAD, 10 runs (284 atoms): 735 to 2,336 s each on 16 vCPUs (AMD EPYC, Intel Xeon).", "r²SCAN relaxation of the stack in the DFT code, 10 runs (380 atoms): 230 to 624 s each on 16 vCPUs (AMD EPYC, Intel Xeon)."]}